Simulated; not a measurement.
{"material": "amorphous SiO₂/largely crystalline HfO₂ with an oxide layer of 50% Al and 50% Sn", "family": "dipole layers between amorphous silica and largely crystalline hafnia", "design": {"dopant": "Al", "codopant": "Sn", "share": 50}, "added_cations_1e14_per_cm2": {"Al": 3.63, "Sn": 3.63}, "method": "Learned potentials made this structure. NEP89 quenched the two films, and PET-MAD relaxed them, and then, with every mass set to 25 u, melted the middle of the stack at 5000 K, held it at 3200 K for 4.5 ps, cooled it to 1400 K in 9 ps and then to 100 K, and relaxed it. r²SCAN at 500 eV (PAW, Γ point, dipole correction) then relaxed it for up to 12 steps, towards 0.12 eV/Å. Atoms tagged 0 stayed where the potentials put them, and those tagged 2 moved as one body. The undoped stacks' and crystalline oxides' values were calculated beforehand in the DFT code, with the same PAW files. A threshold shift is the vacuum step of a blank, which is the same stack with a layer of HfO₂, less this stack's.", "check_against_measurements": "This method missed its check: for six elements, differences between mean shifts were 0.32 V off, where 0.25 was allowed and predicting no change gives 0.44. That supports a large change's direction, and not its size. The other quantities are unchecked. Measured with Al alone, in other stacks: +40 mV for each 10¹⁴/cm² (Suarez-Segovia et al., IEEE Electron Device Letters), and +0.12 V for 0.56 nm of its oxide (Zheng et al., IEEE Transactions on Electron Devices, 2022). No measured shift was compared for Sn.", "limits": "There is no silicon channel, gate metal or fixed charge, and the layer was put at the interface by hand. The potentials have no explicit long-range electrostatics. PET-MAD's energies favour large dipoles more than r²SCAN's do, so it probably exaggerates differences between layers. The slab's free faces can set its gap. The melt's height is fixed by an assumed volume for each oxide, which the added thickness mostly repeats.", "note": "This is one small glass. Its step scatters from glass to glass by 0.6 to 1.2 V, depending on the layer, so only the mean of many is a prediction. A state's shares are as the DFT code divides it among the atoms, and another division would give other shares.", "zero_of_the_shifts": "The blank only adds HfO₂ to HfO₂, which should shift nothing, yet its vacuum step lies 0.26 ± 0.05 V from that of the stack with no layer, for an unknown cause. So the zero of these shifts is unsure by about that much, and those from the blank were mostly more negative than the measured ones.", "threshold_shift_of_all_cells_V": {"mean": 0.034, "standard_error": 0.079, "cells": 118, "mean_from_the_stack_with_no_layer": 0.298}, "r2SCAN": {"vacuum_step_hafnia_less_silica_eV": -2.091, "slab_gap_eV": 2.668, "highest_filled_state_shares": {"Si": 0.02, "O": 0.74, "Hf": 0.01, "Sn": 0.22, "Al": 0.01}, "lowest_empty_state_shares": {"Si": 0.0, "O": 0.83, "Hf": 0.12, "Sn": 0.05, "Al": 0.0}, "threshold_shift_V": 0.464, "largest_force_left_eV_per_angstrom": 0.726, "dopants": {"Al": {"effective_coordination_number": 4.1, "oxygen_bond_angstrom": 1.797, "share_of_its_oxygens_on_Si": 0.33, "share_of_its_oxygens_on_Hf": 0.53}, "Sn": {"effective_coordination_number": 4.11, "oxygen_bond_angstrom": 2.051, "share_of_its_oxygens_on_Si": 0.53, "share_of_its_oxygens_on_Hf": 0.2}}, "Si_O_Si_bridges": 41, "oxygens_on_one_Si": 14, "O_O_bonds": 1}, "structure_from_the_learned_potentials": {"cell_angstrom": [10.5, 10.5, 29.0], "elements": "Si Si O O Si O O Si O Si Si Si O O O O Si Si O O O O Si O O O O O Si O Si O O O O O Si O Si O Si O O O O O O O O O Si O Si Si Si Si O Si O O O O O Si Si O O O O O O Si O O O O O O Hf O O O O O Hf O O Hf O Hf O O Hf O O O Hf Hf O Hf Hf O O Hf O O O O Hf Hf O Hf Hf Hf O O O O Hf O O O O O O O Hf O Hf Hf O O Hf O O O O Hf Hf Hf O Hf O O Sn O O O Al O O Sn Al O O O O O Al O Sn Al Sn O O O", "tags": "1001111011100101110100101010010110101001110001111110100011100001001110101122122121122222211111211212222112122221212111122211111121222121212111221111111111111111111111", "positions_angstrom": [[6.549, 6.05, 15.031], [10.06, 7.42, 6.375], [2.42, 7.739, 7.513], [3.587, 7.902, 9.745], [9.036, 1.004, 11.586], [0.647, 3.391, 9.542], [6.584, 5.602, 10.67], [6.4, 3.985, 6.921], [5.949, 0.487, 11.002], [2.36, 1.202, 12.132], [4.959, 0.047, 12.22], [7.18, 6.887, 6.068], [9.618, 8.591, 7.426], [1.784, 0.394, 13.347], [2.889, 2.609, 8.437], [0.531, 9.275, 9.505], [0.656, 3.344, 11.146], [7.338, 4.435, 9.789], [6.654, 5.325, 5.978], [0.506, 4.911, 11.548], [2.307, 5.9, 5.717], [6.117, 7.909, 5.338], [6.302, 6.527, 12.009], [0.992, 3.598, 6.911], [4.095, 4.252, 10.079], [8.722, 7.001, 5.509], [9.785, 7.3, 10.598], [6.251, 1.048, 8.485], [8.091, 9.01, 7.791], [6.301, 5.721, 13.447], [3.432, 8.661, 8.363], [1.937, 0.618, 10.677], [8.008, 1.174, 12.785], [0.709, 1.144, 8.358], [6.606, 3.05, 10.274], [4.889, 4.062, 7.49], [9.651, 5.785, 11.206], [2.571, 5.163, 8.192], [4.986, 8.916, 5.963], [2.182, 7.302, 11.904], [1.486, 0.04, 9.25], [7.218, 7.839, 12.209], [0.806, 8.001, 5.47], [0.138, 6.085, 7.135], [6.625, 2.439, 6.34], [5.541, 10.094, 13.603], [8.341, 1.237, 10.134], [8.969, 5.926, 12.635], [10.163, 2.186, 11.695], [8.875, 4.751, 10.203], [3.574, 7.88, 11.353], [2.778, 10.134, 8.356], [9.646, 8.891, 10.254], [1.266, 2.675, 8.246], [3.678, 4.028, 8.557], [6.469, 0.862, 6.86], [4.732, 6.877, 11.856], [0.231, 1.957, 15.172], [3.986, 1.39, 12.296], [7.447, 4.266, 8.12], [7.717, 10.283, 6.804], [4.834, 8.659, 7.569], [3.55, 8.438, 5.276], [6.747, 1.439, 9.98], [1.484, 5.181, 6.966], [7.299, 7.582, 7.554], [2.069, 2.857, 11.85], [8.27, 9.188, 9.392], [9.567, 9.931, 11.524], [5.354, 0.035, 5.935], [3.935, 9.4, 11.727], [2.321, 7.546, 5.898], [9.98, 7.754, 19.081], [8.409, 1.698, 17.814], [3.692, 4.489, 23.673], [6.137, 7.983, 23.721], [8.076, 1.011, 20.147], [6.457, 6.232, 21.908], [7.574, 0.984, 22.188], [0.392, 2.612, 18.951], [3.736, 6.228, 21.712], [0.194, 10.185, 18.955], [2.5, 8.051, 20.097], [8.991, 9.731, 21.712], [7.574, 4.483, 22.194], [8.945, 7.984, 23.669], [3.691, 0.984, 23.664], [2.325, 7.981, 22.19], [6.132, 0.979, 23.713], [1.087, 9.663, 14.907], [5.808, 2.768, 17.998], [2.882, 5.302, 14.261], [8.855, 9.642, 19.566], [5.413, 9.677, 16.707], [8.938, 0.986, 23.665], [6.968, 0.757, 15.56], [1.22, 8.221, 18.287], [10.239, 6.231, 23.297], [10.245, 4.906, 19.517], [2.326, 4.483, 22.195], [4.99, 9.729, 23.292], [6.456, 2.734, 21.906], [1.211, 9.732, 21.91], [6.299, 4.746, 17.989], [2.898, 2.637, 18.02], [6.136, 4.478, 23.724], [7.965, 9.241, 14.555], [8.984, 2.737, 21.712], [4.988, 6.23, 23.3], [2.322, 0.983, 22.193], [3.735, 2.739, 21.714], [8.762, 6.208, 19.552], [7.577, 7.981, 22.194], [4.196, 2.659, 19.46], [1.206, 6.231, 21.903], [0.578, 8.586, 16.486], [4.97, 8.122, 19.397], [7.793, 7.982, 20.22], [8.941, 2.86, 19.332], [8.943, 4.489, 23.67], [3.738, 9.729, 21.708], [1.205, 2.732, 21.903], [2.648, 1.008, 20.094], [2.645, 9.782, 18.043], [6.05, 7.559, 15.47], [7.635, 4.431, 20.017], [1.528, 1.106, 18.273], [5.151, 0.739, 19.243], [10.238, 9.731, 23.299], [3.665, 6.222, 19.466], [0.887, 7.979, 23.72], [0.881, 0.983, 23.722], [4.987, 2.732, 23.299], [4.965, 4.566, 19.601], [0.886, 4.479, 23.72], [8.473, 4.379, 17.674], [3.694, 7.982, 23.662], [3.856, 9.774, 19.636], [10.236, 2.732, 23.297], [6.014, 7.987, 17.688], [0.091, 8.21, 13.722], [6.638, 0.891, 17.561], [6.461, 9.73, 21.9], [8.984, 6.234, 21.712], [8.695, 7.644, 13.612], [0.391, 5.59, 14.76], [8.238, 6.241, 15.165], [9.985, 0.642, 14.49], [1.227, 4.399, 18.697], [2.492, 4.452, 20.017], [7.401, 6.58, 18.055], [9.499, 4.769, 16.03], [1.706, 4.428, 15.234], [9.421, 2.905, 15.363], [4.831, 6.246, 17.761], [2.602, 8.454, 14.608], [7.471, 9.53, 18.132], [0.91, 4.342, 16.875], [8.229, 0.541, 14.378], [1.398, 2.868, 14.552], [1.754, 6.885, 13.798], [6.173, 9.504, 15.098], [4.118, 3.951, 12.09], [2.009, 6.29, 18.285], [1.041, 0.994, 16.271], [6.174, 4.819, 15.952]]}, "structure_after_r2SCAN": {"cell_angstrom": [10.5, 10.5, 29.0], "elements": "Si Si O O Si O O Si O Si Si Si O O O O Si Si O O O O Si O O O O O Si O Si O O O O O Si O Si O Si O O O O O O O O O Si O Si Si Si Si O Si O O O O O Si Si O O O O O O Si O O O O O O Hf O O O O O Hf O O Hf O Hf O O Hf O O O Hf Hf O Hf Hf O O Hf O O O O Hf Hf O Hf Hf Hf O O O O Hf O O O O O O O Hf O Hf Hf O O Hf O O O O Hf Hf Hf O Hf O O Sn O O O Al O O Sn Al O O O O O Al O Sn Al Sn O O O", "tags": "1001111011100101110100101010010110101001110001111110100011100001001110101122122121122222211111211212222112122221212111122211111121222121212111221111111111111111111111", "positions_angstrom": [[6.58, 6.285, 15.013], [10.06, 7.42, 6.375], [2.42, 7.739, 7.513], [3.581, 7.953, 9.769], [9.043, 1.094, 11.538], [0.647, 3.431, 9.524], [6.591, 5.654, 10.68], [6.4, 3.985, 6.921], [6.017, 0.543, 10.999], [2.389, 1.316, 12.062], [5.003, 0.168, 12.197], [7.18, 6.887, 6.068], [9.618, 8.591, 7.426], [1.821, 0.585, 13.334], [2.889, 2.609, 8.437], [0.525, 9.313, 9.532], [0.661, 3.422, 11.121], [7.344, 4.481, 9.78], [6.654, 5.325, 5.978], [0.498, 4.98, 11.542], [2.307, 5.9, 5.717], [6.117, 7.909, 5.338], [6.328, 6.628, 11.982], [0.992, 3.598, 6.911], [4.128, 4.276, 10.062], [8.722, 7.001, 5.509], [9.78, 7.369, 10.612], [6.251, 1.048, 8.485], [8.091, 9.01, 7.791], [6.329, 5.893, 13.461], [3.432, 8.661, 8.363], [1.963, 0.653, 10.66], [7.995, 1.334, 12.713], [0.709, 1.144, 8.358], [6.618, 3.093, 10.28], [4.889, 4.062, 7.49], [9.646, 5.854, 11.211], [2.571, 5.163, 8.192], [4.986, 8.916, 5.963], [2.211, 7.456, 11.959], [1.496, 0.053, 9.242], [7.221, 7.97, 12.16], [0.806, 8.001, 5.47], [0.138, 6.085, 7.135], [6.625, 2.439, 6.34], [5.544, 10.352, 13.646], [8.386, 1.316, 10.07], [8.967, 6.048, 12.643], [10.2, 2.242, 11.682], [8.872, 4.812, 10.215], [3.609, 7.974, 11.366], [2.778, 10.134, 8.356], [9.629, 8.952, 10.252], [1.266, 2.675, 8.246], [3.678, 4.028, 8.557], [6.469, 0.862, 6.86], [4.753, 6.957, 11.849], [0.209, 2.188, 15.091], [4.018, 1.503, 12.203], [7.447, 4.266, 8.12], [7.717, 10.283, 6.804], [4.834, 8.659, 7.569], [3.55, 8.438, 5.276], [6.783, 1.489, 9.946], [1.484, 5.181, 6.966], [7.299, 7.582, 7.554], [2.098, 2.951, 11.787], [8.257, 9.225, 9.389], [9.525, 9.999, 11.53], [5.354, 0.035, 5.935], [4.01, 9.48, 11.764], [2.321, 7.546, 5.898], [10.071, 8.151, 19.158], [8.23, 1.932, 18.445], [3.644, 4.924, 23.612], [6.089, 8.418, 23.66], [8.325, 1.436, 19.877], [6.409, 6.666, 21.848], [7.526, 1.418, 22.128], [0.472, 3.016, 18.881], [3.688, 6.663, 21.652], [0.252, 10.563, 18.858], [2.504, 8.446, 20.033], [8.942, 10.166, 21.651], [7.526, 4.917, 22.134], [8.896, 8.418, 23.609], [3.643, 1.419, 23.603], [2.277, 8.415, 22.13], [6.084, 1.413, 23.653], [1.081, 9.892, 14.846], [5.796, 3.058, 17.923], [2.943, 5.58, 14.422], [8.976, 9.92, 19.478], [5.43, 9.93, 16.671], [8.89, 1.42, 23.604], [7.103, 1.06, 15.599], [1.273, 8.608, 18.197], [10.19, 6.666, 23.237], [10.241, 5.311, 19.42], [2.277, 4.917, 22.134], [4.942, 10.164, 23.231], [6.408, 3.168, 21.846], [1.162, 10.166, 21.85], [6.351, 5.01, 17.98], [2.98, 2.963, 17.903], [6.088, 4.913, 23.663], [7.956, 9.432, 14.497], [8.936, 3.171, 21.652], [4.94, 6.664, 23.239], [2.274, 1.418, 22.132], [3.687, 3.174, 21.653], [8.771, 6.678, 19.555], [7.529, 8.416, 22.133], [4.184, 3.005, 19.408], [1.158, 6.665, 21.843], [0.484, 8.898, 16.48], [4.998, 8.501, 19.369], [7.734, 8.384, 20.117], [9.149, 3.522, 19.425], [8.894, 4.924, 23.609], [3.69, 10.164, 21.647], [1.157, 3.166, 21.842], [2.655, 1.406, 20.014], [2.685, 10.15, 17.957], [6.069, 7.789, 15.478], [7.657, 4.912, 19.979], [1.578, 1.493, 18.161], [5.171, 1.055, 19.217], [10.189, 10.165, 23.239], [3.703, 6.583, 19.431], [0.839, 8.414, 23.659], [0.833, 1.418, 23.661], [4.939, 3.166, 23.238], [4.976, 4.884, 19.57], [0.837, 4.914, 23.66], [8.464, 4.453, 17.606], [3.646, 8.417, 23.602], [3.827, 10.118, 19.604], [10.188, 3.167, 23.236], [6.115, 8.279, 17.729], [0.11, 8.419, 13.707], [6.437, 1.122, 17.455], [6.413, 10.165, 21.84], [8.936, 6.668, 21.651], [8.727, 7.831, 13.517], [0.378, 5.807, 14.69], [8.257, 6.49, 15.15], [9.969, 0.87, 14.425], [1.274, 4.875, 18.6], [2.485, 4.849, 19.944], [7.543, 6.856, 17.955], [9.498, 5.009, 15.968], [1.7, 4.657, 15.197], [9.407, 3.111, 15.414], [4.942, 6.591, 17.789], [2.605, 8.671, 14.71], [7.52, 9.944, 18.096], [0.918, 4.664, 16.838], [8.22, 0.718, 14.298], [1.35, 3.126, 14.479], [1.804, 7.101, 13.846], [6.195, 9.61, 15.045], [4.196, 3.983, 12.03], [2.056, 6.662, 18.212], [1.031, 1.263, 16.208], [6.21, 5.084, 15.969]]}, "run_times": ["melt and quench of 2 cells with the learned potential PET-MAD, 64 runs (166 atoms): 2,218 to 4,771 s each on 4 vCPUs (AMD EPYC, Intel Xeon).", "r²SCAN relaxation, 128 runs (166 atoms): 93 to 1,556 s each on 16 vCPUs (AMD EPYC, Intel Xeon).", "HSE06 single point, 4 runs (166 atoms): 420 to 564 s each on 16 vCPUs (AMD EPYC)."]}